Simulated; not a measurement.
{"formula": "Ba3Al2Sn2", "space_group": "Immm", "property": "surface energy and work function", "of": {"face": "(0 1 1)", "termination": "half a plane of Ba, with Ba at 0.93 Å and Sn at 1.87 Å beneath it as cut"}, "method": {"name": "r²SCAN on a slab", "program": "dft", "known_error": "In our r²SCAN tests, work functions were 0.2 eV too low on average and up to 0.7 (37 faces of 16 crystals), and five elements' mean surface energies within 21% of measurement; compounds' are untested."}, "notes": ["The surface stress is rough: in our test on one face of a metal, it went from 0.8 to 1.9 N/m with the mesh and the thickness.", "The cut leaves half of one plane on each side, and a face that ends in a whole plane can have very different values.", "The slab is bare and stoichiometric. A learned potential (PET-OMat) chose its cut and starting positions, from which r²SCAN relaxed it. A reconstruction may have been missed, and no other thickness was tried.", "The values leave out spin–orbit coupling."], "values": {"surface_energy_J_per_m2": 0.75, "work_function_eV": 2.1, "tensile_surface_stress_averaged_over_directions_N_per_m": 0.5, "outer_atoms_move_out_from_slab_middle_A": {"Ba": -0.3}}, "structure": {"cell": {"a": 4.614, "b": 5.286, "c": 20.721}, "sites": [["Ba", "2a", 0, 0, 0], ["Ba", "4j", 0.5, 0, 0.182], ["Al", "4i", 0, 0, 0.4385], ["Sn", "4j", 0.5, 0, 0.3644]], "relaxed_in": "r²SCAN", "starting_structure": "a measured one from the Crystallography Open Database", "slab": {"atoms": 42, "thickness_A": 15.4, "surface_cell": {"a": 9.23, "b": 10.94, "gamma": 77.8}}}, "ground_state": {"method": "r²SCAN", "program": "dft", "energy_above_hull_meV_per_atom": 0, "magnetic_order": "none"}, "notes_on_the_results": {"notes": ["The cut breaks 12.2 Ba–Al (3.63 to 3.73 Å), 12.2 Ba–Sn (3.64 to 3.86 Å) and 8.1 Ba–Ba (4.42 to 4.50 Å) bonds per nm², for the two new faces together.", "Another cut of this face gives 0.75 J/m², as the mean of its two sides."]}, "run_times": {"this_property": ["The learned potential PET-OMat, first guess at the structure, which DFT may not use (7 atoms): 10 s on 4 vCPUs (AMD EPYC).", "The learned potential PET-OMat, screening and relaxations of candidate slabs, 3 runs (at most 112 atoms): from 39 s (1 face) to 2.9 min (13 faces) on 16 vCPUs (AMD EPYC), summing to 4.2 min.", "r²SCAN relaxation in a fixed cell, 5 runs (cell with vacuum): from 17 s (14 atoms, 56 k-points, 4 steps) to 2.4 min (56 atoms, 16 k-points, 5 steps) on 16 vCPUs (AMD EPYC), summing to 6.3 min.", "r²SCAN single point, 10 runs: from 14 s (14 atoms, 132 k-points, cell with vacuum) to 1.8 min (56 atoms, 36 k-points, cell with vacuum) on 16 vCPUs (AMD EPYC), summing to 7.2 min.", "Together these used 4.7 vCPU-hours.", "These runs were for 5 cuts of its faces together."]}}